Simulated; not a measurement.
{"formula": "C6H6S6", "space_group": "P2_1/c", "property": "Bader charges", "method": {"name": "r²SCAN+rVV10, with Bader's analysis of the density", "program": "our DFT code", "known_error": "In our tests on over 100 crystals, our DFT code's and VASP's mean charges of an element differed by 0.01 e in the median, and by about 0.3 e at most, in perchlorates, where our DFT code's match a calculation with all the electrons."}, "notes": ["Sites are numbered by element in the order of the structure's list, and are given only where an element's atoms differ by 0.05 e or more.", "A Bader charge is not an oxidation state: in a salt it's usually smaller, and in an alloy it also counts how the atoms share the space.", "Our own script averages the atoms' charges, and gives any maximum of the density on a bond between two like atoms of a non-metal or metalloid to those atoms.", "The remaining notes are on the crystal's structure and ground state.", "In a crystal of molecules, the gap in r²SCAN+rVV10 was typically 35 to 45% narrower than by G₀W₀ in our tests."], "caution": "The crystal's structure or ground state is in some doubt; see the notes after the results.", "structure": {"cell": {"a": 8.021, "b": 6.016, "c": 10.131, "beta": 103.6}, "sites": [["C", "4e", 0.069, 0.0606, 0.4728], ["C", "4e", 0.3915, 0.7245, 0.5675], ["C", "4e", 0.3991, 0.5741, 0.1252], ["H", "4e", 0.018, 0.2187, 0.4267], ["H", "4e", 0.5028, 0.6164, 0.5933], ["H", "4e", 0.5182, 0.525, 0.1949], ["S", "4e", 0.1356, 0.5904, 0.8376], ["S", "4e", 0.2206, 0.6223, 0.4419], ["S", "4e", 0.2538, 0.1429, 0.606]], "relaxed_in": "r²SCAN+rVV10", "starting_structure": "a measured one from the Crystallography Open Database"}, "values": {"mean_charges_e": {"C": -0.19, "H": 0.11, "S": 0.08}, "charges_of_unlike_sites_e": {"C1": -0.16, "C2": -0.18, "C3": -0.23, "S1": 0.01, "S2": 0.06, "S3": 0.16}, "mean_basin_volumes_Å3": {"C": 10.3, "H": 5.3, "S": 24.0}}, "ground_state": {"method": "r²SCAN+rVV10", "program": "our DFT code", "energy_above_hull_meV_per_atom": 220, "magnetic_order": "none"}, "notes_on_the_results": {"notes": ["The remaining notes are on the crystal's structure and ground state.", "Another structure of this formula, a measured one (COD 2007879) in space group P2_1/c too, made of separate C₄H₄S₄ molecules, lies 67 meV per atom below the crystal."]}, "run_times": {"this_property": ["Our DFT code, r²SCAN+rVV10 single point with Bader charges (36 atoms, 80 k-points): 19 s on 16 vCPUs (AMD EPYC)."]}}